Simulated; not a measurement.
{"material": "amorphous SiO₂/largely crystalline HfO₂ with an oxide layer of 75% B and 25% Ga", "family": "dipole layers between amorphous silica and largely crystalline hafnia", "design": {"dopant": "B", "codopant": "Ga", "share": 25}, "added_cations_1e14_per_cm2": {"B": 5.44, "Ga": 1.81}, "method": "Learned potentials made this structure. NEP89 quenched the two films, and PET-MAD relaxed them, and then, with every mass set to 25 u, melted the middle of the stack at 5000 K, held it at 3200 K for 4.5 ps, cooled it to 1400 K in 9 ps and then to 100 K, and relaxed it. r²SCAN at 500 eV (PAW, Γ point, dipole correction) then relaxed it for up to 12 steps, towards 0.12 eV/Å. Atoms tagged 0 stayed where the potentials put them, and those tagged 2 moved as one body. The undoped stacks' and crystalline oxides' values were calculated beforehand in the DFT code, with the same PAW files. A threshold shift is the vacuum step of a blank, which is the same stack with a layer of HfO₂, less this stack's.", "check_against_measurements": "This method missed its check: for six elements, differences between mean shifts were 0.32 V off, where 0.25 was allowed and predicting no change gives 0.44. That supports a large change's direction, and not its size. The other quantities are unchecked. No measured shift was compared for B. No measured shift was compared for Ga.", "limits": "There is no silicon channel, gate metal or fixed charge, and the layer was put at the interface by hand. The potentials have no explicit long-range electrostatics. PET-MAD's energies favour large dipoles more than r²SCAN's do, so it probably exaggerates differences between layers. The slab's free faces can set its gap. The melt's height is fixed by an assumed volume for each oxide, which the added thickness mostly repeats.", "note": "This is one small glass. Its step scatters from glass to glass by 0.6 to 1.2 V, depending on the layer, so only the mean of many is a prediction. A state's shares are as the DFT code divides it among the atoms, and another division would give other shares.", "zero_of_the_shifts": "The blank only adds HfO₂ to HfO₂, which should shift nothing, yet its vacuum step lies 0.26 ± 0.05 V from that of the stack with no layer, for an unknown cause. So the zero of these shifts is unsure by about that much, and those from the blank were mostly more negative than the measured ones.", "threshold_shift_of_all_cells_V": {"mean": 0.026, "standard_error": 0.08, "cells": 128, "mean_from_the_stack_with_no_layer": 0.29}, "r2SCAN": {"vacuum_step_hafnia_less_silica_eV": -1.493, "slab_gap_eV": 4.307, "highest_filled_state_shares": {"Si": 0.0, "O": 0.95, "Hf": 0.03, "B": 0.0, "Ga": 0.01}, "lowest_empty_state_shares": {"Si": 0.0, "O": 0.4, "Hf": 0.6, "B": 0.0, "Ga": 0.0}, "threshold_shift_V": -0.302, "largest_force_left_eV_per_angstrom": 0.111, "dopants": {"B": {"effective_coordination_number": 2.78, "oxygen_bond_angstrom": 1.352, "share_of_its_oxygens_on_Si": 0.07, "share_of_its_oxygens_on_Hf": 0.6}, "Ga": {"effective_coordination_number": 3.75, "oxygen_bond_angstrom": 1.843, "share_of_its_oxygens_on_Si": 0.12, "share_of_its_oxygens_on_Hf": 0.38}}, "Si_O_Si_bridges": 47, "oxygens_on_one_Si": 2, "O_O_bonds": 0}, "structure_from_the_learned_potentials": {"cell_angstrom": [10.5, 10.5, 29.0], "elements": "Si O O Si O O Si O O O O O O O O O O O Si Si O Si O O O O Si Si O O Si O O Si Si O Si O Si Si O O O O Si Si O O O O O O O Si Si O O O Si Si Si O O Si O O O Si O O O Si O O O O Hf O O O O Hf O O O O Hf O O O O O O Hf O Hf O O Hf O O O O Hf Hf Hf Hf Hf O Hf Hf Hf Hf O Hf Hf Hf O Hf O O O O Hf O Hf O O O O O O O O O O Hf O O Hf O Hf O O B B O B O O O O Ga O O O O O O B B Ga O B", "tags": "00100110100011011001000010011011101100100111100001101101110010010111010111121121111211222212122221221222112121112122112211122111221212221122211211111111111111111111", "positions_angstrom": [[9.808, 4.388, 6.238], [6.827, 3.411, 8.032], [9.836, 6.038, 12.022], [0.954, 9.727, 6.685], [6.502, 7.398, 5.689], [4.918, 6.697, 10.095], [2.982, 4.489, 9.399], [2.878, 5.903, 8.594], [8.723, 7.416, 10.012], [0.759, 0.532, 5.7], [5.803, 4.938, 6.241], [9.678, 7.114, 7.693], [7.662, 9.658, 14.538], [4.404, 0.888, 11.777], [9.866, 4.404, 7.853], [3.024, 8.317, 9.496], [9.721, 1.116, 12.107], [4.779, 7.23, 7.526], [6.358, 0.833, 6.673], [8.672, 0.067, 11.416], [8.28, 4.0, 5.844], [10.03, 7.358, 6.13], [0.396, 3.266, 5.745], [7.738, 0.859, 7.572], [6.395, 4.416, 10.379], [0.888, 8.255, 6.004], [6.811, 3.658, 6.435], [10.146, 6.952, 10.703], [2.439, 9.823, 11.534], [4.859, 0.7, 7.389], [0.093, 4.43, 9.271], [3.203, 7.262, 11.947], [5.912, 2.859, 12.431], [3.263, 0.778, 7.824], [5.826, 3.372, 9.276], [3.305, 4.81, 10.976], [3.914, 7.117, 8.87], [10.159, 9.804, 7.707], [5.873, 1.508, 11.516], [6.037, 6.415, 6.884], [4.265, 3.652, 8.851], [0.748, 1.41, 14.198], [5.924, 1.908, 9.943], [1.564, 3.714, 9.255], [4.222, 6.083, 11.442], [0.844, 1.93, 6.55], [7.196, 6.24, 8.043], [6.655, 10.052, 5.692], [10.175, 5.834, 5.563], [1.833, 1.794, 11.764], [0.404, 5.947, 9.692], [2.39, 1.992, 7.113], [0.768, 8.055, 10.994], [2.942, 0.777, 11.08], [7.415, 8.677, 6.086], [8.901, 9.117, 12.067], [9.59, 3.872, 10.438], [3.092, 0.93, 9.459], [9.21, 0.554, 8.219], [8.287, 7.394, 8.461], [0.468, 1.958, 12.631], [6.299, 2.237, 5.829], [8.869, 8.301, 5.442], [2.359, 8.324, 11.004], [10.222, 1.77, 7.75], [7.939, 4.43, 12.555], [7.136, 0.541, 11.764], [6.414, 4.33, 11.998], [7.6, 8.695, 7.729], [8.966, 0.261, 9.807], [2.43, 9.941, 7.353], [9.463, 4.451, 11.971], [10.428, 7.95, 14.462], [9.038, 7.798, 16.852], [6.274, 5.415, 19.951], [6.266, 9.058, 23.547], [7.592, 2.106, 17.552], [2.756, 5.214, 19.9], [2.768, 9.061, 23.548], [9.966, 5.25, 16.104], [3.068, 7.854, 19.55], [9.469, 9.527, 17.855], [2.889, 0.222, 19.816], [4.513, 6.655, 21.544], [7.906, 0.176, 17.593], [0.92, 8.564, 17.697], [4.511, 2.657, 23.12], [9.764, 6.619, 23.505], [1.015, 9.38, 21.735], [2.765, 3.806, 23.558], [8.063, 5.391, 17.887], [6.262, 1.364, 23.491], [5.514, 0.127, 14.669], [2.765, 10.495, 22.015], [1.007, 1.41, 21.535], [6.267, 10.496, 22.018], [4.511, 1.405, 21.535], [0.988, 6.032, 18.015], [9.766, 10.499, 22.021], [9.766, 9.063, 23.553], [9.617, 5.482, 19.901], [4.516, 9.378, 21.729], [8.015, 1.408, 21.539], [4.516, 7.911, 23.125], [1.289, 1.362, 19.208], [5.188, 2.044, 19.562], [1.012, 2.657, 23.125], [3.493, 2.46, 16.648], [6.26, 3.806, 23.548], [1.014, 7.416, 19.379], [7.881, 6.716, 19.437], [10.042, 4.542, 18.155], [8.018, 7.912, 23.126], [5.949, 7.849, 19.229], [6.263, 5.246, 22.024], [2.764, 5.247, 22.031], [4.572, 6.324, 19.39], [1.189, 3.518, 19.15], [1.016, 7.914, 23.13], [9.763, 1.367, 23.496], [1.962, 1.49, 17.372], [5.189, 1.822, 17.545], [4.311, 9.188, 17.252], [9.765, 5.249, 22.032], [8.018, 6.658, 21.543], [0.323, 7.166, 16.188], [10.284, 0.162, 19.426], [5.844, 0.155, 19.828], [8.016, 4.132, 21.738], [8.019, 9.38, 21.733], [3.476, 3.132, 19.036], [2.765, 6.618, 23.501], [6.068, 6.052, 15.632], [2.761, 1.364, 23.486], [1.014, 4.133, 21.743], [6.268, 6.616, 23.496], [7.901, 5.219, 15.895], [3.67, 1.525, 14.96], [4.51, 4.129, 21.733], [8.013, 2.66, 23.125], [9.762, 3.808, 23.557], [4.439, 9.359, 19.123], [9.453, 8.085, 19.458], [1.011, 6.66, 21.547], [6.349, 9.563, 14.657], [0.298, 0.716, 15.177], [7.726, 6.919, 14.295], [6.486, 7.076, 14.872], [4.182, 5.903, 17.544], [7.483, 3.351, 15.965], [3.014, 4.365, 16.203], [9.473, 2.676, 17.941], [3.843, 8.327, 15.736], [10.295, 0.067, 16.102], [5.388, 5.542, 12.464], [10.484, 3.505, 12.823], [2.792, 6.782, 15.813], [6.893, 2.805, 19.274], [5.709, 8.25, 14.828], [3.34, 5.654, 16.499], [4.126, 0.255, 14.747], [8.824, 8.436, 13.787], [3.287, 9.683, 14.68], [2.462, 3.991, 19.346]]}, "structure_after_r2SCAN": {"cell_angstrom": [10.5, 10.5, 29.0], "elements": "Si O O Si O O Si O O O O O O O O O O O Si Si O Si O O O O Si Si O O Si O O Si Si O Si O Si Si O O O O Si Si O O O O O O O Si Si O O O Si Si Si O O Si O O O Si O O O Si O O O O Hf O O O O Hf O O O O Hf O O O O O O Hf O Hf O O Hf O O O O Hf Hf Hf Hf Hf O Hf Hf Hf Hf O Hf Hf Hf O Hf O O O O Hf O Hf O O O O O O O O O O Hf O O Hf O Hf O O B B O B O O O O Ga O O O O O O B B Ga O B", "tags": "00100110100011011001000010011011101100100111100001101101110010010111010111121121111211222212122221221222112121112122112211122111221212221122211211111111111111111111", "positions_angstrom": [[9.808, 4.388, 6.238], [6.827, 3.411, 8.032], [9.868, 6.118, 12.011], [0.954, 9.727, 6.685], [6.502, 7.398, 5.689], [4.912, 6.706, 10.094], [2.984, 4.496, 9.406], [2.878, 5.903, 8.594], [8.727, 7.446, 10.006], [0.759, 0.532, 5.7], [5.803, 4.938, 6.241], [9.678, 7.114, 7.693], [7.8, 10.083, 14.438], [4.414, 0.959, 11.785], [9.866, 4.404, 7.853], [3.037, 8.333, 9.483], [9.766, 1.246, 12.098], [4.779, 7.23, 7.526], [6.358, 0.833, 6.673], [8.704, 0.214, 11.399], [8.28, 4.0, 5.844], [10.03, 7.358, 6.13], [0.396, 3.266, 5.745], [7.738, 0.859, 7.572], [6.397, 4.457, 10.367], [0.888, 8.255, 6.004], [6.811, 3.658, 6.435], [10.164, 7.008, 10.68], [2.466, 9.871, 11.517], [4.859, 0.7, 7.389], [0.096, 4.467, 9.265], [3.201, 7.306, 11.94], [5.924, 2.938, 12.433], [3.263, 0.778, 7.824], [5.831, 3.397, 9.278], [3.308, 4.834, 10.98], [3.914, 7.117, 8.87], [10.159, 9.804, 7.707], [5.883, 1.584, 11.535], [6.037, 6.415, 6.884], [4.265, 3.652, 8.851], [0.964, 1.623, 14.083], [5.927, 1.947, 9.956], [1.558, 3.737, 9.262], [4.212, 6.117, 11.449], [0.844, 1.93, 6.55], [7.196, 6.24, 8.043], [6.655, 10.052, 5.692], [10.175, 5.834, 5.563], [1.86, 1.888, 11.637], [0.414, 5.987, 9.677], [2.39, 1.992, 7.113], [0.782, 8.115, 10.953], [2.971, 0.819, 11.058], [7.415, 8.677, 6.086], [8.944, 9.248, 11.975], [9.563, 3.944, 10.422], [3.128, 0.938, 9.445], [9.21, 0.554, 8.219], [8.287, 7.394, 8.461], [0.537, 2.098, 12.544], [6.299, 2.237, 5.829], [8.869, 8.301, 5.442], [2.371, 8.372, 10.987], [10.222, 1.77, 7.75], [7.95, 4.537, 12.536], [7.173, 0.656, 11.767], [6.422, 4.402, 11.987], [7.6, 8.695, 7.729], [8.984, 0.362, 9.802], [2.43, 9.941, 7.353], [9.469, 4.544, 11.945], [10.586, 8.425, 14.346], [9.165, 8.295, 16.756], [6.416, 5.973, 19.799], [6.415, 9.626, 23.393], [7.719, 2.608, 17.416], [2.882, 5.753, 19.752], [2.916, 9.628, 23.395], [10.062, 5.758, 15.972], [3.215, 8.402, 19.415], [9.587, 10.018, 17.782], [3.047, 0.793, 19.655], [4.661, 7.223, 21.391], [8.043, 0.685, 17.477], [1.047, 9.06, 17.587], [4.66, 3.225, 22.967], [9.913, 7.187, 23.352], [1.163, 9.948, 21.582], [2.913, 4.374, 23.404], [8.184, 5.899, 17.755], [6.411, 1.932, 23.338], [5.66, 0.591, 14.494], [2.914, 11.063, 21.862], [1.155, 1.977, 21.382], [6.415, 11.063, 21.865], [4.659, 1.972, 21.381], [1.126, 6.53, 17.872], [9.914, 11.067, 21.868], [9.915, 9.63, 23.4], [9.758, 6.02, 19.751], [4.664, 9.946, 21.576], [8.164, 1.976, 21.386], [4.665, 8.479, 22.972], [1.432, 1.911, 19.055], [5.302, 2.586, 19.402], [1.161, 3.225, 22.972], [3.623, 2.972, 16.494], [6.408, 4.374, 23.395], [1.169, 7.91, 19.247], [8.027, 7.25, 19.282], [10.162, 5.06, 18.009], [8.166, 8.479, 22.972], [6.085, 8.392, 19.062], [6.411, 5.814, 21.871], [2.912, 5.814, 21.877], [4.714, 6.871, 19.241], [1.314, 4.063, 18.996], [1.164, 8.481, 22.977], [9.911, 1.935, 23.342], [2.076, 2.009, 17.198], [5.291, 2.303, 17.402], [4.447, 9.698, 17.094], [9.913, 5.817, 21.878], [8.166, 7.225, 21.39], [0.457, 7.66, 16.086], [10.444, 0.702, 19.283], [5.979, 0.706, 19.682], [8.164, 4.699, 21.585], [8.167, 9.948, 21.579], [3.599, 3.686, 18.845], [2.914, 7.186, 23.348], [6.137, 6.525, 15.532], [2.909, 1.932, 23.333], [1.162, 4.701, 21.59], [6.416, 7.184, 23.342], [7.998, 5.698, 15.777], [3.841, 2.021, 14.822], [4.659, 4.696, 21.58], [8.161, 3.228, 22.972], [9.911, 4.376, 23.404], [4.585, 9.904, 18.964], [9.606, 8.614, 19.367], [1.159, 7.228, 21.394], [6.482, 10.015, 14.516], [0.51, 1.031, 15.118], [7.818, 7.322, 14.196], [6.57, 7.527, 14.762], [4.275, 6.429, 17.416], [7.58, 3.837, 15.811], [3.152, 4.88, 16.045], [9.589, 3.195, 17.799], [3.956, 8.827, 15.595], [10.439, 0.48, 16.059], [5.391, 5.599, 12.461], [10.54, 3.633, 12.767], [2.895, 7.293, 15.682], [7.002, 3.344, 19.111], [5.822, 8.713, 14.672], [3.45, 6.169, 16.362], [4.271, 0.742, 14.596], [8.934, 8.803, 13.748], [3.407, 10.189, 14.543], [2.587, 4.539, 19.177]]}, "run_times": ["melt and quench of 2 cells with the learned potential PET-MAD, 64 runs (164 atoms): 2,203 to 5,410 s each on 4 vCPUs (AMD EPYC, Intel Xeon).", "r²SCAN relaxation, 128 runs (164 atoms): 99 to 746 s each on 16 vCPUs (AMD EPYC, Intel Xeon).", "HSE06 single point, 4 runs (164 atoms): 382 to 985 s each on 16 vCPUs (AMD EPYC, Intel Xeon)."]}